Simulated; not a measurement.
{"formula": "CsSrAsSe4", "space_group": "P2_1/m", "property": "refractive index and optical absorption", "method": {"name": "r²SCAN+rVV10 by independent particles, moved to HSE06's gap, without excitons, local fields, phonons or spin–orbit coupling", "program": "dft", "known_error": "In our tests on 54 crystals with direct gaps over 1.2 eV, it missed the refractive index measured below the gap by 3% on average, while Abbe numbers were about a quarter too high, and absorption near the edge was often only half the measured."}, "notes": ["Local fields, which are strong in a molecule or a molecular ion, would lower the index most along its bonds, and can halve the birefringence.", "The onsets share the error of HSE06's gap. In our tests on 150 semiconductors to which it gave 1 to 4 eV, HSE06 missed the measured gap by 0.3 eV on average, and was up to about 1 eV too narrow in ionic ones.", "Coordinates of k are in the reciprocal axes of the conventional cell.", "The remaining notes are on the crystal's structure and ground state.", "The gap in r²SCAN+rVV10 is typically 20 to 30% too narrow, by our tests."], "caution": "Some of these results are doubtful; see the notes after them.", "structure": {"cell": {"a": 6.972, "b": 7.163, "c": 9.689, "beta": 108.89}, "sites": [["Cs", "2e", 0.2712, 0.25, 0.069], ["Sr", "2e", 0.2368, 0.25, 0.5494], ["As", "2e", 0.8057, 0.25, 0.6841], ["Se", "2e", 0.6124, 0.25, 0.4386], ["Se", "2e", 0.6101, 0.25, 0.8363], ["Se", "4f", 0.0183, 0.5079, 0.724]], "relaxed_in": "r²SCAN+rVV10", "starting_structure": "a guess, made by putting other elements into another crystal's structure, and relaxing or resizing it with learned potentials"}, "values": {"refractive_index_at_long_wavelengths": 2.26, "electronic_permittivity": 5.12, "refractive_index_at_589_nm": 2.5, "refractive_index_at_589_nm_by_polarisation": {"at 43° from c": 2.32, "at 24° from a": 2.49, "along b": 2.68}, "birefringence_at_long_wavelengths": 0.12, "birefringence_at_589_nm": 0.367, "abbe_number": null, "onset_of_direct_absorption_at_1_per_μm_eV": 2.27, "onset_above_band_gap_eV": 0.21, "onset_of_direct_absorption_at_10_per_μm_eV": 2.9, "direct_absorption_at_589_nm_per_μm": 0.19, "efficiency_of_an_ideal_solar_cell_0.5_μm_thick_by_direct_absorption_percent": 16.8}, "ground_state": {"method": "r²SCAN+rVV10", "program": "dft", "energy_above_hull_meV_per_atom": 0, "magnetic_order": "none"}, "notes_on_the_results": {"notes": ["Every transition is moved up by 0.64 eV, which makes the least direct gap 2.06 eV, as in HSE06. That is also its band gap.", "The transition across r²SCAN+rVV10's least direct gap, at the zone-boundary point k = (0.5, 0, 0), is weak: its Kane energy 2|p|²/m is 0.08 eV, as a mean over polarisations. The first transition at that point whose mean Kane energy is 1 eV or more lies 1.26 eV higher.", "Some polarisation reaches 1 per μm at 2.17 eV, and at 2.63 eV all of them do, a spread of 0.46 eV. The first polarisation lies along b and the last at 44° from c, 90° apart.", "Up to 9 eV, the mean ε₂, smoothed by 0.1 eV, has peaks of 2.9 at 3.4 eV, 9.5 at 6.8 eV and 6.2 at 8.3 eV.", "Light of 589 nm lies above the direct gap, so the index there is the real part of a complex one, which we haven't tested and which can change fast with the wavelength. The mean index rises by 0.2394 from 656 to 486 nm, for an Abbe number of 6.3, which doesn't count, since the crystal absorbs at or near those wavelengths.", "Sunlight (AM1.5G) offers 13.4 mA/cm² above the band gap of 2.06 eV, of which a film 500 nm thick on a mirror, with no reflection at its front, absorbs 10.4. With only the radiative loss of a perfect absorber with that gap, a film's efficiency would be 16.8%."]}, "run_times": {"this_property": ["HSE06 single point with band energies (14 atoms, 36 k-points, bands at 6 k-points): 35 s on 32 vCPUs (Intel Xeon).", "r²SCAN+rVV10 single point with independent-particle optics (14 atoms, 36 k-points, 187 bands, k·p interpolation between the k-points): 2.1 min on 4 vCPUs (Intel Xeon).", "r²SCAN+rVV10 single point with independent-particle optics (14 atoms, 36 k-points, 1 k-point for the optics, 34 empty bands): 57 s on 4 vCPUs (Intel Xeon).", "Together these used 31 vCPU-minutes."]}}